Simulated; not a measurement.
{"formula": "MoZn13", "space_group": "C2/m", "property": "plasma frequency and Fermi velocity", "method": {"name": "r²SCAN", "program": "The DFT code and BoltzTraP2 26.3.1", "known_error": "In our tests on 28 metals, its plasma frequencies missed the measured ones by 13% in the median and were mostly too high, most of all in the magnets Fe and FeSn, at 1.7 and 2.6 times the measured."}, "notes": ["BoltzTraP2 interpolated the bands from 2112 irreducible k-points. The sums over the Fermi surface are at 300 K, without spin–orbit coupling. The plasma frequency is Drude's, unscreened. All electrons are taken to have one mean free path λ, which isn't calculated. Correlations that make electrons heavier are left out."], "values": {"plasma_frequency_eV": 3.58, "rms_fermi_velocity_1e5_m_per_s": 5.81, "resistivity_times_mean_free_path_1e-16_ohm_m2": 24.0, "lowest_plasma_frequency_eV": 3.01, "highest_plasma_frequency_eV": 4.35, "resistivity_times_mean_free_path_along_best_axis_1e-16_ohm_m2": 17.1, "resistivity_times_mean_free_path_along_worst_axis_1e-16_ohm_m2": 34.0}, "structure": {"cell": {"a": 10.56, "b": 7.752, "c": 5.215, "beta": 100.45}, "sites": [["Mo", "2a", 0, 0, 0], ["Zn", "2c", 0, 0, 0.5], ["Zn", "4i", 0.2339, 0, 0.887], ["Zn", "4i", 0.3795, 0, 0.5396], ["Zn", "8j", 0.0743, 0.2898, 0.8038], ["Zn", "8j", 0.1747, 0.1905, 0.303]], "relaxed_in": "r²SCAN", "starting_structure": "a calculated one from the Open Quantum Materials Database"}, "ground_state": {"method": "r²SCAN", "program": "dft", "energy_above_hull_meV_per_atom": 22, "magnetic_order": "none"}, "notes_on_the_results": {"notes": ["The plasma frequency is 4.35 eV at 17° from [101], 3.25 at 21° from [10−1] and 3.01 along b, with a root mean square of 3.58. On their own k-mesh, these sums have 0.22 states per eV and atom at the Fermi level.", "The resistivity times λ is 17.1 × 10⁻¹⁶ Ω m² at 8° from [101], 26.9 at 26° from c and 34.0 along b, with a harmonic mean of 24.0."]}, "run_times": {"this_property": ["r²SCAN single point with band energies, 7 runs (14 atoms, 216 k-points): from 17 s (bands at 113 k-points) to 78 s (bands at 2,112 k-points) on 16 vCPUs (AMD EPYC), summing to 4.0 min.", "BoltzTraP2, band interpolation and Boltzmann transport, 4 runs (14 atoms): from 4 s (4 bands, 113 irreducible k-points) to 22 s (5 bands, 2,112 irreducible k-points) on 4 vCPUs (AMD EPYC), summing to 38 s.", "Together these used 67 vCPU-minutes."]}}